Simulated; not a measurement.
{"film": "amorphous In–Ga–Zn oxide (In:Ga:Zn = 1:3:2)", "defect": "one H in an oxygen vacancy", "method": "Plane-wave PAW DFT in VASP 6.6.1, with the potentials In_d, Ga_d_GW, Zn, O and H, at 450 eV, in a periodic amorphous cell of about 72 metal atoms, made self-consistent at the one k-point (¼, ¼, ¼). Each run begins with a rough one in PBEsol, which in a charged cell gives a BRMIX warning, as it starts from neutral atoms. Every run is a single point at a structure that r²SCAN relaxed in our DFT code, in a cell that a learned potential had quenched. A defect's structure is a minimum from a search about one site. It needn't be the lowest there, nor its charge the stable one. The cell has one defect for about 100 O, and a uniform background cancels any charge. Its O are matched to the perfect film's by the least movement, which also names any vacant site, and a distance from the defect is from the nearest of that site and its H. r²SCAN and LAK are meta-GGAs, and HSE06 is a screened hybrid. A quadrupole coupling, as NMR sees it, is C_Q = eQV_zz/h, where V_zz is the largest principal value in size of the electric field gradient at the nucleus, with the atoms at rest and no spin. η is that tensor's asymmetry, from 0 to 1, and near 1 the sign of C_Q means little. Q is 2.85783 for ²H, −25.58 for ¹⁷O, 772 for ¹¹⁵In, 107 for ⁷¹Ga and 122 for ⁶⁷Zn, in mb (Pyykkö, Mol. Phys. 116, 1328, 2018), the last good to 8%. The cores are frozen, so their polarisation is left out. The atoms described are any H, any hydroxyl's O, the nearest metal to any H on metal and, where electrons are trapped, the nearby metal or pair of metals whose spheres gain most s electrons in r²SCAN. Beside an H, those must also match the metals that hold the electrons in our DFT code. If that leaves no O or no metal, the most changed one is added, which is that within 4 Å whose 1s level the defect moves most, up or down. In, Ga and Zn count as bonded to O within 2.65, 2.35 and 2.5 Å, and to H within 2.45, 2.2 and 2.25, and H to O within 1.3.", "film's_making": "The film is modelled by 8 cubic, periodic and stoichiometric cells of 168 atoms, with no surface and no hydrogen of their own. A learned potential cooled each from a melt, at 10 K/ps from 1,900 to 700 K, at no pressure. r²SCAN relaxed the cells to zero pressure, though a cube keeps a shear stress of about 1 GPa, and aged them: it put a vacancy (neutral, and +2) or a proton at each O, or a hydride beside each metal atom, relaxed, undid that and relaxed again, and kept any form that was over 0.04 eV lower with no O–O or metal–metal bond. A wider search can still find lower ones. A sputtered or ALD film isn't made so, and its structure may differ.", "known_errors": "Against PySCF's r²SCAN with all electrons in 11 small molecules, the gradients at In, Ga and Zn were on average 10 to 12% too small with the usual potentials, and 2 to 4% with semicore ones, which free the next s and p shells. With either they were about 4% too small at O, and 3% too large at H. In four cells of amorphous InGaZnO₄, semicore potentials raised In's by 10%, Ga's by 9% and Zn's by 4%. No value here is corrected for that. In five defects' cells with the usual potentials, a cutoff of 600 eV or four k-points moved an element's in r²SCAN by under 1% on average. No larger cell was tried, and no second code has repeated a film.", "lab_check": "Against seven measured couplings of Zn, Ga and O in crystalline oxides and hydroxides, r²SCAN's median miss was 20%, which misses our bar of 15%, LAK's 20% and HSE06's 18%. r²SCAN's were 20 to 26% too small at three Ga, 43% at the one Zn, and up to 17% too large at three O. With semicore potentials, which we tried afterwards, its median miss was 18%. We found none at In or H, or in a film.", "series": "Quadrupole couplings: single H atoms in oxygen vacancies in amorphous In–Ga–Zn oxide (In:Ga:Zn = 1:3:2)", "cell": {"name": "cell 7, site 80", "atoms_with_no_defect": "In12 Ga36 Zn24 O96", "side_Å": 12.93, "film's_density_g/cm³": 5.48}, "charge": "+1", "hydrogen_is": "H on metal", "metals_about_the_vacant_site_in_the_perfect_film": "In2Ga", "atoms_within_4_Å_of_the_defect_or_described_below,_by_their_numbers_in_this_cell,_xyz_in_Å": "the vacant site: 0.11 -0.11 0.19; H 167: 0.00 0.00 0.00; In 8: 0.30 -1.66 -0.83; In 6: -0.11 1.94 -0.21; O 136: -1.72 -1.21 1.91; O 104: 0.87 -2.57 1.14; Ga 16: -0.06 -1.71 2.50; O 142: 1.53 1.87 -1.50; O 123: -0.25 -0.51 -2.80; O 99: -1.47 1.91 -1.86; O 85: -1.47 2.36 1.30; O 78: 2.23 -1.28 -1.70; Zn 59: 1.45 0.45 -2.80; Ga 35: -1.92 0.28 -2.55; O 114: 0.82 -0.43 3.38; O 132: 3.20 0.91 0.99; O 152: -2.92 -0.90 -1.57; O 98: -1.12 -3.10 -1.03; O 105: 1.19 3.02 1.22; Zn 60: 3.53 -0.24 -0.64; Zn 54: -0.12 2.56 2.82; Ga 44: -3.82 -0.96 0.01", "nuclei": [{"nucleus": "²H of atom 167", "is": "an H on metal", "neighbours_(and_how_many_O_each_metal_has)": "In at 1.88 Å (5 O), In at 1.95 Å (4 O); nearest O at 2.84 and 2.85 Å", "C_Q_MHz": {"r²SCAN": 0.064, "LAK": 0.067, "HSE06": 0.067}, "η": {"r²SCAN": 0.15, "LAK": 0.15, "HSE06": 0.15}}, {"nucleus": "¹⁷O of atom 104", "is": "the most changed O within 4 Å", "neighbours_(and_how_many_O_each_metal_has)": "Ga at 1.84 Å (4 O), Ga at 1.86 Å (4 O), In at 2.24 Å (5 O)", "from_the_defect_Å": 2.74, "in_the_perfect_film": "Ga at 1.83 Å (4 O), Ga at 1.90 Å (4 O), In at 2.26 Å (6 O)", "moved_from_there_Å": 0.09, "in_the_perfect_film_in_r²SCAN": {"C_Q_MHz": 5.59, "η": 0.8}, "C_Q_MHz": {"r²SCAN": 6.12, "LAK": 5.71, "HSE06": 6.35}, "η": {"r²SCAN": 0.38, "LAK": 0.38, "HSE06": 0.38}}, {"nucleus": "¹¹⁵In of atom 8", "is": "the nearest metal to an H on metal", "neighbours": "O at 2.03, 2.15, 2.24, 2.35 and 2.53 Å; H at 1.88 Å; nearest metal Zn at 3.10 Å", "from_the_defect_Å": 1.86, "in_the_perfect_film": "O at 2.05, 2.07, 2.15, 2.26, 2.32 and 2.39 Å; nearest metal Ga at 2.98 Å", "moved_from_there_Å": 0.23, "in_the_perfect_film_in_r²SCAN": {"C_Q_MHz": 246, "η": 0.84}, "C_Q_MHz": {"r²SCAN": -268, "LAK": -266, "HSE06": -284}, "η": {"r²SCAN": 0.42, "LAK": 0.42, "HSE06": 0.41}}], "other_atoms_within_4_Å": {"columns": "the atom (and its neighbours), its distance from the defect in Å, C_Q in MHz in the perfect film in r²SCAN, the same here in r²SCAN, LAK and HSE06, and η here in r²SCAN", "rows": ["In 6 (4 O and 1 H, was 5 O) 1.95 -223 302 297 323 0.85", "O 136 (In2Ga) 2.74 4.71 2.98 2.75 3.10 0.80", "Ga 16 (4 O) 2.81 17.1 27.7 27.7 28.7 0.58", "O 142 (InGaZn) 2.85 5.12 5.13 4.73 5.35 0.39", "O 123 (InGaZn2) 2.85 -2.19 -2.11 -1.96 -2.20 0.69", "O 99 (InGa2) 3.04 5.65 5.73 5.27 5.98 0.36", "O 85 (InGaZn) 3.07 3.90 -4.08 -3.86 -4.26 0.75", "O 78 (InGaZn2) 3.07 -3.08 -3.04 -2.95 3.18 0.99", "Zn 59 (4 O) 3.19 29.6 29.4 30.2 30.2 0.69", "Ga 35 (4 O) 3.21 11.2 12.1 12.1 12.6 0.23", "O 114 (Ga2) 3.28 5.93 -5.07 -4.77 -5.26 0.82", "O 132 (Ga2Zn) 3.35 5.43 5.19 4.81 5.37 0.38", "O 152 (Ga2Zn) 3.43 5.78 5.56 5.25 5.71 0.67", "O 98 (InGaZn) 3.45 3.55 4.22 3.89 4.43 0.77", "O 105 (In2GaZn) 3.46 -2.77 -2.81 -2.65 -2.96 0.25", "Zn 60 (4 O) 3.52 24.3 23.7 24.0 24.0 0.29", "Zn 54 (4 O) 3.75 21.5 28.5 29.1 29.0 0.68", "Ga 44 (4 O) 3.94 14.1 16.7 16.9 17.4 0.81"]}, "run_times": ["r²SCAN ground state, with core levels and field gradients, in VASP, 2 runs (168 atoms): 778 to 1,484 s each on 16 vCPUs (AMD EPYC, Intel Xeon).", "LAK ground state, with core levels and field gradients, in VASP (168 atoms): 707 s on 16 vCPUs (Intel Xeon).", "HSE06 ground state, with core levels and field gradients, in VASP (168 atoms): 3,110 s on 16 vCPUs (AMD EPYC)."]}